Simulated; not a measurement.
{"formula": "Cu2O3", "space_group": "Fdd2", "property": "relaxed structure and formation energy", "method": {"name": "r²SCAN", "program": "dft", "known_error": "On oxides and halides in our tests, it missed measured formation enthalpies by 0.07 eV per atom and volumes by 1% on average. Its competing phases and elements may have used any of our builds. Put on one zero, their energies agreed within 0.13 meV per atom in nine of ten, but about one magnetic run in fifty ended in another state."}, "notes": ["A learned potential took the relaxation's first steps, and DFT finished it. No distortion of lower symmetry was looked for, except any that an order of spins or orbitals brings, so the crystal may be unstable against one.", "The hull is built from a list of measured and predicted phases of these elements, in the same method. Most of those were relaxed by a learned potential and then loosely by DFT, which in a few left the potential's cell as it was.", "In our tests the cohesive energies of 22 transition metals missed by 0.4 eV per atom on average, and a compound carries its elements' errors in proportion.", "A label such as O1 counts that element's sites, in the structure's order.", "The formation energy is relative to fcc Cu and O₂ molecules.", "The relaxed crystal is itself among the listed phases, one from the Materials Project."], "caution": "Some of these results are doubtful; see the notes after them.", "values": {"formation_energy_eV_per_atom": -0.552, "energy_above_hull_meV_per_atom": 73, "cohesive_energy_eV_per_atom": 3.81, "band_gap_eV": 0.42, "gap_is_direct": true, "least_direct_gap_eV": 0.42, "density_g_per_cm3": 5.93, "volume_Å3_per_atom": 9.8, "magnetic_order": "none", "dimensions_of_bonding": 3, "is_polar": true, "nearest_neighbours_Å": {"Cu–O": 1.79}, "neighbours": {"Cu": "5 O (4 at 1.79 to 1.88 and 1 at 2.54 Å) [CuO₄ square, angles 88 to 94°; 2 more O at 2.67 to 2.71 Å]", "O1": "2 Cu at 1.79 Å (102° apart)", "O2": "4 Cu (3 at 1.85 to 1.88 and 1 at 2.54 Å)"}, "shortest_distances_of_other_pairs_Å": {"Cu–Cu": 2.79}, "lowest_mixture_of_other_formulas": [{"formula": "Cu3O4", "space_group": "P2_1/c", "share_of_atoms": 0.933, "formation_energy_eV_per_atom": -0.668, "structure_is_by_analogy": true}, {"formula": "O2", "space_group": "C2/m", "share_of_atoms": 0.067, "formation_energy_eV_per_atom": -0.028, "structure_is_from": "the Materials Project"}], "energy_above_that_mixture_meV_per_atom": 73}, "structure": {"cell": {"a": 9.577, "b": 11.875, "c": 3.446}, "sites": [["Cu", "16b", 0.1165, 0.2031, 0], ["O", "8a", 0, 0, 0.0763], ["O", "16b", 0.018, 0.3318, 0.1223]], "relaxed_in": "r²SCAN", "before_relaxation": {"source": "a calculated one from the Alexandria database", "space_group": "Fdd2", "cell": {"a": 9.715, "b": 11.98, "c": 3.536}, "sites": [["Cu", "16b", 0.116, 0.2026, 0], ["O", "8a", 0, 0, 0.0727], ["O", "16b", 0.0169, 0.3318, 0.1217]]}}, "notes_on_the_results": {"notes": ["With a gap as narrow as this crystal's, r²SCAN can put the wrong valley lowest, as it does in Ge.", "Through its 5 O, Cu shares edges with 2 Cu, and corners with 9 Cu (Cu–O–Cu 102 to 129°).", "Another structure of this formula, one from the Materials Project in space group Ia-3, lies 19 meV per atom above the crystal.", "No lower state came from starting with parallel or opposed spins.", "The band gap is direct, at a point near k = (1, 0.67, 0.22). Here k is in the reciprocal axes of the conventional cell.", "In r²SCAN, a gap as narrow as this crystal's is often half the real one, or less."]}, "run_times": {"relaxation_and_ground_state": ["The learned potential PET-MAD, first guess at the structure, which DFT may not use (10 atoms): 14 s on 4 vCPUs (AMD EPYC).", "r²SCAN single point, 4 runs (10 atoms): from 7 s (160 k-points, light settings) to 21 s (160 k-points, spin-polarised) on 4 vCPUs (AMD EPYC), summing to 57 s.", "r²SCAN relaxation (10 atoms, 180 k-points, 7 steps): 22 s on 4 vCPUs (AMD EPYC).", "r²SCAN single point with band energies (10 atoms, 324 k-points, bands at 243 k-points): 11 s on 16 vCPUs (AMD EPYC).", "r²SCAN single point with band energies (10 atoms, 324 k-points, bands at 13 k-points): 15 s on 4 vCPUs (AMD EPYC).", "Together these used 10 vCPU-minutes."]}}